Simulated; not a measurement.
{"formula": "K2SO3", "space_group": "P-3m1", "property": "band gap", "method": {"name": "HSE06, without phonons or spin–orbit coupling, but for the values that name the coupling", "program": "dft"}, "notes": ["HSE06's band edges were sought on its k-mesh, at points where the ground state's bands lie at or near their edges, and where its own levels pointed to a narrower gap. So a place that symmetry doesn't fix is usually taken from those bands, and is only rough.", "Coordinates of k are in the reciprocal axes of the conventional cell."], "values": {"band_gap_eV": 6.38, "gap_type": "indirect", "valence_top_at": "A", "conduction_bottom_at": "K", "least_direct_gap_eV": 6.56, "least_direct_gap_at": "near k = (0.24, 0, 0.32)", "band_gap_with_spin_orbit_eV": 6.38}, "structure": {"cell": {"a": 5.945, "c": 6.953}, "sites": [["K", "1a", 0, 0, 0], ["K", "1b", 0, 0, 0.5], ["K", "2d", "1/3", "2/3", 0.1724], ["S", "2d", "1/3", "2/3", 0.6795], ["O", "6i", 0.1973, 0.8027, 0.7682]], "relaxed_in": "r²SCAN", "starting_structure": "a calculated one from the Materials Project"}, "ground_state": {"method": "r²SCAN", "program": "dft", "energy_above_hull_meV_per_atom": 86, "band_gap_eV": 5.36, "magnetic_order": "none"}, "notes_on_the_results": {"notes": ["Spin–orbit coupling doesn't change the gap in r²SCAN on this structure, and so is taken not to change HSE06's."], "on_the_method": {"known_error": "In our tests on 19 crystals other than halides to which it gave over 6 eV, HSE06 missed the measured gap, mostly an edge of absorption, by 0.65 eV on average, and was usually too narrow."}}, "run_times": {"this_property": ["HSE06 single point with band energies (12 atoms, 36 k-points, bands at 4 k-points): 27 s on 16 vCPUs (AMD EPYC).", "r²SCAN+SOC single point with band energies (12 atoms, 4×4×4 k-mesh, with a search for the band edges over many further k-points): 9 s on 16 vCPUs (AMD EPYC).", "Together these used 9.6 vCPU-minutes.", "Of these, the runs added for a study of the band edges with spin–orbit coupling (methods run: r²SCAN+SOC) used 2.4 vCPU-minutes.", "A calculation may also rest on runs that weren't added for it."]}}